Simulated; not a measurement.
{"formula": "Cu2FeF6", "space_group": "P2_1/c", "property": "altermagnetism and spin splitting", "method": {"name": "r²SCAN+U (U = 3 eV on Cu and 2.5 eV on Fe)", "program": "dft", "known_error": "Its classing of a given order agreed with a second analysis for all 137 antiferromagnets in our tests, so it is as sure as the calculated order and structure."}, "notes": ["These values belong to the calculated collinear order, which may well not be the real one, and another order would have others.", "In the calculated order, spins are parallel out to 3.53 Å, and opposed in all of the Cu–Fe pairs at 3.56 Å and in none of the Cu–Cu pairs at 3.82 Å. The real crystal's pattern can be another.", "The remaining notes are on the crystal's structure and ground state.", "In our tests on five chlorides and bromides, the gap in r²SCAN with a U was up to 1.5 eV too narrow. We have tested no fluoride, whose gap may be several eV too narrow.", "r²SCAN+U can choose the wrong magnetic order, or give one to a crystal that really has none.", "Where Cu is beyond divalent, the gap and the moments can be false: r²SCAN with a U gave both to LaCuO₃, whose films are paramagnetic metals (Wang et al., arXiv:2504.07369, 2025).", "With a U, an order of the d orbitals can distort a crystal far more than it really does."], "caution": "The crystal's structure or ground state is in some doubt; see the notes after the results.", "structure": {"cell": {"a": 4.548, "b": 5.715, "c": 9.61, "beta": 118.23}, "sites": [["Cu", "4e", 0.1731, 0.0002, 0.6782], ["Fe", "2a", 0, 0, 0], ["F", "4e", 0.0801, 0.1539, 0.8264], ["F", "4e", 0.1975, 0.6585, 0.004], ["F", "4e", 0.4217, 0.1383, 0.1653]], "relaxed_in": "r²SCAN+U (U = 3 eV on Cu and 2.5 eV on Fe)", "starting_structure": "a calculated one from the Alexandria database"}, "values": {"is_altermagnet": false, "largest_spin_moment_within_a_sphere_μB": 3.49, "best_other_order_less_best_altermagnet_meV_per_magnetic_atom": -6.8}, "ground_state": {"method": "r²SCAN+U", "program": "dft", "energy_above_hull_meV_per_atom": 54, "magnetic_order": "antiferromagnetic"}, "notes_on_the_results": {"notes": ["It isn't an altermagnet, since a translation takes one spin's atoms to the other's, which makes the two spins' bands the same at every k-point. Of the orders that were searched, the best altermagnet lies 6.8 meV per Cu or Fe atom higher. That compares the best order of each sort on the structure and k-points of the search's rougher runs, and so leaves out what each gains by relaxing.", "The remaining notes are on the crystal's structure and ground state.", "The crystal's relaxation began in space group Pnnm with 18 atoms in the primitive cell, and didn't keep that symmetry.", "The lowest calculated mixture of competing phases rests on the fitted energy of Cu, with which that metal's compounds are usually off by 0.1 eV for each of its atoms, and seldom by over 0.3. Alloys and other metal-rich compounds of Cu are left out in r²SCAN+U, and one of them might lower the mixture."]}}